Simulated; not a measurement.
{"film": "Al3Ti", "face": "Al₃Ti(110)", "precursor": "Ti(CH3)2Cp2", "co_reactants": ["AlH(CH3)2"], "abbreviations": {"CpH": "cyclopentadiene, C5H6", "Cp": "cyclopentadienyl, C5H5"}, "about": "A calculated cycle of thermal atomic layer deposition (ALD), in growth on one face of the film itself, so it says nothing of nucleation on another material. Its values are calculated, and use a measurement only where they say so. The precursor and the process may never have been tried, and volatility wasn't calculated. * marks an adsorbed species, (g) a gas and (s) a solid. Formulas show which atoms are joined, and no multiple bonds.", "caveat": "In rev-vdW-DF2's tests of this slab with Cl, CO and an adatom, a finer k-mesh than the energies' moved an energy of adsorption by up to 0.03 eV (1.9%), a wider cell (where the site was the same) by 0.007 eV (0.5%), and more held layers by 0.07 eV (4.5%), where the percentages are of those energies' mean size.", "series": ["Thermal ALD on Al₃Ti(110) with AlH(CH3)2, in which the metal's precursor changes", "Thermal ALD on Al₃Ti(110) from Ti(CH3)2Cp2, in which the co-reactant changes", "Thermal ALD from Ti(CH3)2Cp2 and AlH(CH3)2, in which the film or its face changes"], "conditions": "Ti(CH3)2Cp2 at 10 Pa for 2 s, then AlH(CH3)2 at 100 Pa for 10 s, each followed by 5 s in vacuum. Single AlH(CH3)2 units are in equilibrium with larger molecules, which are taken to land as such units with no barrier.", "method": {"slab": "The slab was cut from the crystal at rev-vdW-DF2's lattice (a = 3.833, c = 8.610 Å), and is 8.1 Å thick, with its lowest 57% of atoms held and Al outermost. In rev-vdW-DF2 it had the lowest surface energy of 23 endings of 9 low-index faces that aren't polar, each in its smallest cell, at chemical potentials midway between those of the film's equilibria with its two neighbouring solids.", "dft": "Plane-wave PAW DFT in our DFT code. Each adsorbed fragment and each step was calculated alone on a slab about 11 to 14 Å wide. Learned potentials proposed poses and paths, and rev-vdW-DF2 gave the structures and the adsorbates' harmonic vibrations. r²SCAN+rVV10, optB88-vdW and RPBE are single points on those. optB88-vdW is close kin to rev-vdW-DF2, so their agreement shows little. RPBE has no dispersion, and can leave a molecule unbound on those structures, which acts as a false barrier to its landing, so its kinetics means little for bulky precursors.", "network": "The steps were listed by rule: the loss of each ligand, the scissions of small fragments, chosen transfers of H and of ligands, and the ways to volatile products. A step outside that list may be faster. A metal complex or silane that any of our cycles doses is taken only in the pose in which it lands, even where a step makes it on the face. Some have a form that is lower by 0.2 to about 2 eV, so such a step can be far too slow. A larger ligand breaks down only by the one or two routes that a rough search with the learned potential PET-MAD found easiest, and takes H in one order. That choice matters: for one Ru precursor, adding other cycles' carbon fragments cut the growth 7 to 600 times, and the precursor's own deposition thousands of times. The co-reactant by itself runs on all this cycle's steps, which depend on the precursor's ligands, so its own deposit, and whether growth counts as self-limited, can differ greatly between cycles on one face.", "rates": "Harmonic transition-state theory, on the adsorbates' own modes less a saddle's lowest, with those under 50 cm⁻¹ raised to that, and ideal gases with their full entropy. There's no tunnelling, and equivalent paths count once. Diffusion and a molecule's landing in its adsorbed state are assumed to have no barrier. An atom joins or leaves a solid, with no barrier, as a bare adatom. On a flat face a lone one usually lies well above the solid, so the last ligand may leave more easily at a real step or island. A metal atom can also do so with one of the face's O, as at a kink, and in a further run with one halogen. Either can give etching, which may or may not be real. Where DFT's layers of a compound film's own elements, or of Al or Zn, gather into islands, atoms also pass straight between those and the solids, which can speed etching as well as growth, though a step's values are a lone adatom's. Other atoms first have to leave theirs.", "simulation": "Our own mean-field rate equations, with 15 sites a nm² and nothing fitted to measurements, ran from the clean face for up to 100 cycles. Residues can go on building up for thousands, so even a growth that isn't marked as still changing may later fall, or stop. By-products never return, one with a metal, Si or B but no C or H leaves no faster than its vapour pressure in that functional allows (where it isn't also a reactant, and the calculated solids and 100 Pa of O2 can make it up; RPBE's is often many powers of ten above the others', and can give false etching), and the face keeps its structure. In a cycle, residues stay on top and block the face, and a solid that their chemical potentials favour is only noted. The precursor was also run by itself, on the steps that all its cycles on this face share, and once more with its metal's carbides, nitrides, oxides and phosphides free to grow and one atomic layer of the film within reach. Any carbon of its own can also become graphite, with no barrier, in a third such run, and in no other. In those three its own O, and its N except on a nitride, are crowded as its other fragments are. No other solid has a surface of its own, so the model can miss the growth of an oxide that ends a real window. The cycles ended sooner only where they repeated exactly, or were very slow to integrate. Any others are marked as still changing if their deposit varied by over 5% plus 0.005 atoms a nm² in the last 30, unless they swing. A swing's mean can depend on the time steps. The metal and each calculated compound of the film's two elements can grow, with no barrier to nucleation or to mixing, though a bare metal atom reaches a compound only through its pure solid, and one atomic layer of the earlier film can react in each cycle, or in the whole of a reactant's run by itself. Many windows rest on that depth. Bare foreign adatoms that are under 1e-20 a site name no solid, unless the face also holds islands of them, or bare carbon chains.", "crowding": "A fragment's binding weakens as in DFT's layers of it, or of one with the same two or more atoms other than H, and steeply beyond the densest, which a small cell can make too sharp for a large ligand. Any other, and NH3, is raised by the layer's spreading pressure times its van der Waals footprint, and if it's volatile by at most its binding. Any attraction in DFT's layers is left out, unless single atoms gather into islands. A gas with a calculated vapour pressure counts as volatile above 1e-4 Pa, a sharp switch that can itself start or stop the growth. Only this cycle's own layers lend their curves, so another cycle on this face may crowd the same fragment differently. A molecule that may lie on top of the layer takes almost no room, so one that evaporates slowly can pile up past a layer. A metal complex's saddle is raised as its reactants are, and any other by the mean of its two sides. There are no hydrogen bonds between unlike species, so NH3 and H2O are hindered too much. In 5678 of our rev-vdW-DF2 calculations of a fragment or a saddle in a layer of another, made after this rule was chosen, the mean rise was 0.52 eV, and 0.80 eV by this rule, whose mean error was 0.50 eV (77% of the rises' mean size). 40% of those layers were of O, CO, Cl or F, and 75% on pure metals. A full layer can jam, since a step's products need their whole size in it, which can give a false lack of growth. Growth can be very sensitive to those sizes: making one residue 7% smaller cut one cycle's a hundredfold, and giving fragments that differ only in H their own sizes, in place of one, moved some onsets by over 200 K, in several functionals alike. The model also assumes that H crowds only H, that bare metal atoms crowd only each other, that a co-reactant's own O, N, halogen, Si, B, Al or Zn species crowd only each other (but for O beside a halide or oxide precursor), and that all the rest crowd each other. In DFT's layers those groups do crowd each other. The assumption stands in for a real layer's defects and for reactions on top of it, so the groups' amounts can add up to more than a real face holds. One further run has a single group. Where a layer was calculated in two cells, and its lone fragment binds more strongly in the wider one than in the narrower, that gain is left out, as is any smaller repulsion."}, "checks_against_measurements": ["This model missed our pass mark against published processes (70% of each outcome right, and temperatures within 50 K, better than guessing their median and 75% in order). So did an earlier version, whose cases guided its changes. It ran at its own doses, on flat faces, and is fitted to no case, but wasn't built blind to any. Growth counted, self-limited or not, at any temperature that the paper tried, unless one foreign solid stayed favoured. The figures are rev-vdW-DF2's. Its new cases are too few for a pass. Of 6 processes that grew the metal, it grew it in 3, but all of those are just old cases with one more dose. In 6 that grew an oxide or a nitride, it grew no metal, but nothing else either. For 7 precursors, its temperatures of decomposition were a mean 219 K from the published ones (42% of the absolute temperature; +162 K with its sign), or 120 K (23%; +40 K) if their carbon can become graphite, against 85 K for guessing their median. Many of the published ones are only upper bounds, and one is disputed. On the old cases, which are no test of the changes, it grew the metal in 19 of the 24 that did (RPBE in 4, and rev-vdW-DF2 in 2 if every adsorbate crowds every other), and wrongly in 3 of the 11 that didn't. It was off by 78 K (16%; +58 K) in 18 lowest reported temperatures of growth, against 47 K for guessing, and by 267 K (50%; +255 K) in 8 of decomposition, or 126 K (24%; +37 K) with graphite, against 86 K. Temperatures outside 50 to 650 °C count as those ends, and without graphite 9 of the 15 precursors didn't decompose below 650 °C. Most of the processes that grew the metal burn the ligands of Ru, Rh or Ir, and none confirms the model's growth from a chloride, or of a silicide or an aluminide.", "Against the tabulated enthalpies of 26 whole reactions of 12 precursors (halides, carbonyls and RuO₄), for each molecule of precursor, the mean absolute error was 1.57 eV (47% of the mean size) in rev-vdW-DF2, 1.59 (47%) in r²SCAN+rVV10, 1.94 (57%) in optB88-vdW and 1.76 (52%) in RPBE. Every one was too far uphill in every method, so the methods' spread doesn't show this error. VASP repeated three of them in all but RPBE, and was a further 0.05 to 0.36 eV uphill (2% to 13% of the error). In rev-vdW-DF2, 93 differences between them of over 0.3 eV (5.1 on average) were 15% off, and 95% had the right sign. So rev-vdW-DF2 missed our pass mark (0.5 eV and 15%). For 3 that burn two precursors' ligands, the mean absolute error was 5.53 eV (8.9% of the mean size) in rev-vdW-DF2, 4.46 (7.1%) in r²SCAN+rVV10, 5.67 (9.1%) in optB88-vdW and 4.88 (7.8%) in RPBE. So rev-vdW-DF2 missed our pass mark (the same).", "Against 15 barriers of small molecules on Ru, Rh, Ir and NiAl, derived from measurements (three are those of functionals that match molecular beams, one of them RPBE), the mean absolute error was 0.41 eV (46% of the mean size) in rev-vdW-DF2, 0.50 (55%) in r²SCAN+rVV10, 0.35 (39%) in optB88-vdW and 0.16 (18%) in RPBE. On average rev-vdW-DF2 put the 7 from the gas 0.56 eV (77%) too low, the 5 splittings on the surface 0.29 eV (31%) too low and the 3 recombinations 0.28 eV (22%) too high. In rev-vdW-DF2, 29 differences between them of over 0.2 eV (0.87 on average) were 58% off, and 86% had the right sign. So rev-vdW-DF2 missed our pass mark (0.2 eV and 25%, with differences under 50% off and 85% right in sign). RPBE met it. Trends between faces are barely tested. No measured case had a halogen, a precursor or a large ligand, or was on Mo or a silicide.", "Against 9 binding energies of H, O and small molecules on Ru, Rh and Ir, derived from measurements, the mean absolute error was 0.33 eV (29% of the mean size) in rev-vdW-DF2, 0.49 (43%) in r²SCAN+rVV10, 0.33 (29%) in optB88-vdW and 0.29 (25%) in RPBE. In rev-vdW-DF2, all of them were too strong. RPBE's error is mostly that of NH₃ and two alkanes, which it binds too weakly or not at all. In rev-vdW-DF2, 7 differences between them of over 0.2 eV (0.61 on average) were 25% off, and 100% had the right sign. So rev-vdW-DF2 missed our pass mark (0.2 eV and 25%, with differences under 50% off and 85% right in sign). Trends between faces are barely tested. No measured case had a halogen, a precursor or a large ligand, or was on Mo or a compound."], "this_network": {"fragments": 66, "steps": {"with a saddle": 90, "with no saddle on their lowest proposed path": 4, "with an estimated top": 4, "dropped, since a fragment of theirs falls apart by itself": 1}, "layers": 11}, "how_steps_are_given": "Each functional's list is the reaction energy and the barrier (electronic, in eV), and log10 of the rate constant per second at 200, 300 and 400 °C. All are for the bare face, and count from reactants that lie apart, so crowding changes them. A rate is the constant times each reactant's coverage, and a landing's is for one site at its dose's pressure. The bonds and the prefactor are rev-vdW-DF2's, and the prefactor goes with the electronic barrier at 300 °C. The lists of fastest steps rank only scissions, chosen transfers and desorption, and not additions or most other reverse steps, which may be faster.", "cycle": {"simulation": "rev-vdW-DF2's at 400 °C", "outcome": "the cycles deposit an excess of the co-reactant's metal, with solid C favoured; the co-reactant by itself, from the clean face, goes on depositing its own metal", "route": "A closed route for one unit of film, which doesn't run at any useful rate. It's pieced together from the commonest steps in any of that simulation's cycles, with a preference for taking up a co-reactant and for ordinary by-products.", "net": {"reaction": "Ti(CH3)2Cp2(g) + 17 AlH(CH3)2(g) → Al3Ti(s) + 2 AlCp(g) + 12 Al(CH3)3(g) + 17/2 H2(g)", "electronic energy, and free energy at 200, 300 and 400 °C with each gas at 1 bar, in eV": {"rev-vdW-DF2": [-5.95, -7.04, -7.32, -7.59], "r²SCAN+rVV10": [-6.14, -7.23, -7.51, -7.78], "optB88-vdW": [-5.23, -6.32, -6.6, -6.87], "RPBE": [-6.05, -7.15, -7.43, -7.7]}, "agreement": "The functionals agree on the sign at 300 °C, where they differ by up to 0.91 eV, or 13% of its mean size.", "by_other_methods": {"about": "Enthalpy at 298 K, partly from measurement. The gases and the solid's free atoms are in each method, in Gaussians, with rev-vdW-DF2's vibrations. The atoms condense by their elements' measured enthalpies of sublimation (CRC Handbook, 2000), and a compound forms from its elements in rev-vdW-DF2. It has no spin–orbit coupling, whose lowering of a heavy atom would put deposition further downhill. No rate or simulation uses it. Against the tabulated enthalpies of 12 reductions of gaseous halides and oxides by H₂, the mean absolute error was 0.46 eV (20% of the mean size) in ωB97M-V, 0.55 (23%) in ωB97M(2) and 0.35 (15%) in CCSD(T). So ωB97M-V missed our pass mark (0.5 eV and 15%). On the 26 reactions by which the slabs' methods were checked, the mean absolute error was 0.72 eV (21% of the mean size) in ωB97M-V, 0.85 (25%) in ωB97M(2) and 0.32 (9.4%) in CCSD(T). On the 3 that burn ligands, the mean absolute error was 1.68 eV (2.7% of the mean size) in ωB97M-V, 1.68 (2.7%) in ωB97M(2) and 0.32 (2.1%) in CCSD(T) (on the 1 that gave a value). No scored case had Rh or Ir.", "enthalpy_at_25_°C_eV": {"CCSD(T)": -5.61, "ωB97M-V": -6.17, "ωB97M(2)": -5.67}}}, "doses": [{"dose": "Ti(CH3)2Cp2", "sum": "Ti(CH3)2Cp2(g) + 7 Al* → Al3Ti(s) + 2 AlCp(g) + 2 Al(CH3)*", "steps": [{"step": "Ti(CH3)2Cp2(g) → Ti(CH3)2Cp2*", "rev-vdW-DF2": [0.0, 3.7, 3.7, 3.7], "r²SCAN+rVV10": [-0.68, 0.0, 3.7, 3.7, 3.7], "optB88-vdW": [-0.75, 0.0, 3.7, 3.7, 3.7], "RPBE": [0.19, 0.19, -3.3, -2.7, -2.2]}, {"step": "Ti(CH3)2Cp2* → Ti(CH3)Cp2* + CH3*", "rev-vdW-DF2": [-0.39, 0.26, 10.9, 11.3, 11.7], "r²SCAN+rVV10": [-0.26, 0.1, 12.6, 12.8, 12.9], "optB88-vdW": [-0.34, 0.22, 11.3, 11.7, 11.9], "RPBE": [0.06, 0.22, 11.4, 11.8, 12.0], "bonds_at_the_saddle": "Ti–C 3.38 Å", "log10_prefactor": 13.7}, {"step": "Ti(CH3)Cp2* → TiCp2* + CH3*", "note": "Its top isn't a converged saddle, but is held where a learned potential's was.", "rev-vdW-DF2": [0.22, 0.25, 10.3, 10.8, 11.1], "r²SCAN+rVV10": [0.21, 0.21, 11.8, 12.0, 12.1], "optB88-vdW": [0.24, 0.24, 11.0, 11.3, 11.6], "RPBE": [0.15, 0.15, 12.4, 12.5, 12.5], "log10_prefactor": 13.0}, {"step": "TiCp2* → Ti(Cp)* + (Cp)*", "rev-vdW-DF2": [-0.44, 0.12, 11.2, 11.5, 11.6], "r²SCAN+rVV10": [-0.6, 0.03, 12.1, 12.2, 12.3], "optB88-vdW": [-0.47, 0.08, 11.6, 11.8, 11.9], "RPBE": [-0.77, 0.0, 12.6, 12.6, 12.6], "bonds_at_the_saddle": "Ti–C 3.64 Å", "log10_prefactor": 12.5}, {"step": "Ti(Cp)* → Ti(cyclo[CCHCHCHCH])* + H*", "rev-vdW-DF2": [0.64, 1.7, -4.1, -1.2, 0.8], "r²SCAN+rVV10": [0.74, 1.96, -6.8, -3.5, -1.1], "optB88-vdW": [0.63, 1.76, -4.7, -1.8, 0.3], "RPBE": [0.93, 1.9, -6.2, -3.0, -0.7], "bonds_at_the_saddle": "C–H 1.62 Å", "log10_prefactor": 13.7}, {"step": "Ti(cyclo[CCHCHCHCH])* → Ti* + cyclo[CCHCHCHCH]*", "rev-vdW-DF2": [1.87, 2.01, -7.8, -4.1, -1.4], "r²SCAN+rVV10": [1.96, 2.1, -8.7, -4.8, -2.1], "optB88-vdW": [1.81, 1.95, -7.1, -3.5, -0.9], "RPBE": [1.87, 1.95, -7.1, -3.5, -1.0], "bonds_at_the_saddle": "Ti–C 3.55 Å", "log10_prefactor": 13.6}, {"step": "cyclo[CCHCHCHCH]* + H* → (Cp)*", "rev-vdW-DF2": [-0.5, 0.51, 8.1, 9.0, 9.6], "r²SCAN+rVV10": [-0.49, 0.51, 8.1, 9.0, 9.6], "optB88-vdW": [-0.48, 0.63, 6.9, 8.0, 8.8], "RPBE": [-0.67, 0.54, 7.8, 8.7, 9.4], "bonds_at_the_saddle": "C–H 1.64 Å", "log10_prefactor": 13.5}, {"step": "Al* + (Cp)* → Al(Cp)*", "times": "2", "rev-vdW-DF2": [-0.42, 0.37, 8.6, 9.3, 9.7], "r²SCAN+rVV10": [-0.59, 0.39, 8.4, 9.1, 9.6], "optB88-vdW": [-0.38, 0.39, 8.4, 9.1, 9.6], "RPBE": [-0.54, 0.38, 8.5, 9.2, 9.7], "bonds_at_the_saddle": "Al–C 2.56 Å", "log10_prefactor": 12.5}, {"step": "Al(Cp)* → AlCp(g)", "times": "2", "rev-vdW-DF2": [1.94, 1.94, -3.7, -0.3, 2.1], "r²SCAN+rVV10": [2.32, 2.32, -7.8, -3.7, -0.8], "optB88-vdW": [1.86, 1.86, -2.8, 0.4, 2.7], "RPBE": [1.3, 1.3, 3.1, 5.3, 6.8], "log10_prefactor": 16.7}, {"step": "Al* + CH3* → Al(CH3)*", "times": "2", "rev-vdW-DF2": [-0.54, 0.54, 6.4, 7.4, 8.1], "r²SCAN+rVV10": [0.61, 5.6, 6.8, 7.5], "optB88-vdW": [-0.51, 0.57, 6.1, 7.2, 7.9], "RPBE": [-0.55, 0.67, 5.0, 6.2, 7.1], "bonds_at_the_saddle": "Al–C 2.65 Å", "log10_prefactor": 12.2}, {"step": "Ti* → Ti(s)", "reaction_energy_eV": {"rev-vdW-DF2": -0.8, "r²SCAN+rVV10": -0.58, "optB88-vdW": -0.79, "RPBE": -0.67}}, {"step": "1/3 Ti(s) + Al* → 1/3 Al3Ti(s)", "times": "3", "reaction_energy_eV": {"rev-vdW-DF2": -0.56, "r²SCAN+rVV10": -0.66, "optB88-vdW": -0.54, "RPBE": -0.55}}]}, {"dose": "AlH(CH3)2", "sum": "17 AlH(CH3)2(g) + 2 Al(CH3)* → 12 Al(CH3)3(g) + 7 Al* + 17/2 H2(g)", "steps": [{"step": "AlH(CH3)2(g) → AlH(CH3)2*", "times": "17", "rev-vdW-DF2": [-1.48, 0.0, 3.7, 4.8, 4.9], "r²SCAN+rVV10": [-1.7, 0.0, 2.7, 4.1, 4.8], "optB88-vdW": [-1.43, 0.0, 3.6, 4.7, 4.9], "RPBE": [-0.81, 0.0, 4.6, 5.0, 4.9]}, {"step": "AlH(CH3)2* → Al(CH3)2* + H*", "times": "12", "rev-vdW-DF2": [0.01, 0.39, 10.0, 10.6, 11.1], "r²SCAN+rVV10": [0.07, 0.47, 9.0, 9.8, 10.4], "optB88-vdW": [0.02, 0.39, 10.0, 10.6, 11.1], "RPBE": [0.05, 0.39, 10.0, 10.6, 11.1], "bonds_at_the_saddle": "Al–H 2.33 Å", "log10_prefactor": 14.0}, {"step": "AlH(CH3)2* → AlH(CH3)* + CH3*", "times": "5", "note": "Its lowest proposed path had no saddle. Any further barrier is the height of a pose on that path over the lowest one.", "rev-vdW-DF2": [0.04, 0.04, 12.8, 12.9, 13.0], "r²SCAN+rVV10": [0.12, 0.12, 12.8, 12.9, 13.0], "optB88-vdW": [0.02, 0.02, 12.8, 12.9, 13.0], "RPBE": [-0.09, 0.0, 12.8, 12.9, 13.0], "log10_prefactor": 13.3}, {"step": "AlH(CH3)* → AlH* + CH3*", "times": "5", "rev-vdW-DF2": [0.53, 0.55, 6.9, 7.9, 8.6], "r²SCAN+rVV10": [0.63, 0.63, 6.6, 7.6, 8.4], "optB88-vdW": [0.52, 0.56, 6.8, 7.9, 8.6], "RPBE": [0.55, 0.61, 6.3, 7.4, 8.2], "bonds_at_the_saddle": "Al–C 2.07 Å", "log10_prefactor": 12.8}, {"step": "Al(CH3)* → Al* + CH3*", "times": "2", "rev-vdW-DF2": [0.54, 1.08, 0.7, 2.7, 4.1], "r²SCAN+rVV10": [1.27, -1.3, 1.1, 2.7], "optB88-vdW": [0.51, 1.08, 0.7, 2.7, 4.1], "RPBE": [0.55, 1.22, -0.8, 1.5, 3.0], "bonds_at_the_saddle": "Al–C 2.65 Å", "log10_prefactor": 12.2}, {"step": "Al(CH3)2* + CH3* → Al(CH3)3*", "times": "12", "note": "Its lowest proposed path had no saddle. Any further barrier is the height of a pose on that path over the lowest one. In DFT further bonds parted beyond its top.", "rev-vdW-DF2": [0.08, 0.08, 10.3, 10.6, 10.8], "r²SCAN+rVV10": [-0.03, 0.02, 11.2, 11.3, 11.3], "optB88-vdW": [0.13, 0.13, 9.8, 10.1, 10.4], "RPBE": [0.25, 0.25, 8.6, 9.1, 9.5], "log10_prefactor": 11.3}, {"step": "Al(CH3)3* → Al(CH3)3(g)", "times": "12", "rev-vdW-DF2": [0.94, 0.94, 8.8, 10.4, 11.5], "r²SCAN+rVV10": [1.12, 1.12, 6.9, 8.8, 10.1], "optB88-vdW": [0.89, 0.89, 9.4, 10.8, 11.9], "RPBE": [0.05, 0.05, 13.0, 13.1, 13.1], "log10_prefactor": 18.7}, {"step": "AlH* → Al* + H*", "times": "5", "rev-vdW-DF2": [0.04, 6.3, 7.5, 8.3], "r²SCAN+rVV10": [0.06, 0.77, 5.0, 6.4, 7.4], "optB88-vdW": [0.07, 0.64, 6.4, 7.5, 8.3], "RPBE": [0.09, 0.63, 6.5, 7.6, 8.4], "bonds_at_the_saddle": "Al–H 2.56 Å", "log10_prefactor": 13.2}, {"step": "2 H* → H2*", "times": "17/2", "note": "Its top is the highest of several saddles.", "rev-vdW-DF2": [0.25, 0.7, 6.2, 7.6, 8.6], "r²SCAN+rVV10": [0.32, 0.78, 5.4, 7.0, 8.1], "optB88-vdW": [0.21, 0.68, 6.4, 7.8, 8.8], "RPBE": [-0.02, 0.54, 7.9, 9.1, 9.9], "bonds_at_the_saddle": "H–H 0.78 Å", "log10_prefactor": 13.8}, {"step": "H2* → H2(g)", "times": "17/2", "rev-vdW-DF2": [0.05, 0.05, 11.3, 11.2, 11.1], "r²SCAN+rVV10": [0.05, 0.05, 11.3, 11.2, 11.2], "optB88-vdW": [0.06, 0.06, 11.1, 11.1, 11.0], "RPBE": [-0.01, 0.0, 11.9, 11.8, 11.6], "log10_prefactor": 11.7}]}]}, "competing_reactions": {"fastest_steps_of_each_reactant_and_ligand": {"Ti(CH3)2Cp2*": [{"step": "Ti(CH3)2Cp2* → Ti(CH3)2Cp2(g)", "rev-vdW-DF2": [11.1, 12.1, 12.8], "r²SCAN+rVV10": [0.68, 0.68, 10.8, 11.8, 12.6], "optB88-vdW": [0.75, 0.75, 10.1, 11.3, 12.1], "RPBE": [-0.19, 0.0, 13.0, 13.1, 13.1], "log10_prefactor": 17.8}, {"step": "Ti(CH3)2Cp2* → Ti(CH3)Cp2* + CH3*", "values": "as above"}, {"step": "Ti(CH3)2Cp2* → Ti(CH2)(CH3)Cp2* + H*", "rev-vdW-DF2": [-0.22, 1.14, 1.9, 3.7, 5.1], "r²SCAN+rVV10": [-0.24, 1.18, 1.5, 3.4, 4.8], "optB88-vdW": [-0.18, 1.17, 1.6, 3.5, 4.9], "RPBE": [0.45, 1.49, -1.8, 0.7, 2.4], "bonds_at_the_saddle": "C–H 1.49 Å", "log10_prefactor": 13.8}], "AlH(CH3)2*": [{"step": "AlH(CH3)2* → AlH(CH3)* + CH3*", "values": "as above"}, {"step": "AlH(CH3)2* → Al(CH3)2* + H*", "values": "as above"}, {"step": "AlH(CH3)2* → AlH(CH3)2(g)", "rev-vdW-DF2": [1.48, 1.48, 2.8, 5.4, 7.2], "r²SCAN+rVV10": [1.7, 1.7, 0.5, 3.4, 5.5], "optB88-vdW": [1.43, 1.43, 3.4, 5.8, 7.6], "RPBE": [0.81, 0.81, 10.0, 11.3, 12.2], "log10_prefactor": 18.4}], "CH3*": [{"step": "CH3* → CH2* + H*", "rev-vdW-DF2": [0.15, 0.98, 3.3, 4.8, 5.8], "r²SCAN+rVV10": [0.12, 0.95, 3.6, 5.0, 6.0], "optB88-vdW": [0.17, 1.08, 2.2, 3.9, 5.1], "RPBE": [0.5, 1.29, 0.0, 2.0, 3.5], "bonds_at_the_saddle": "C–H 1.68 Å", "log10_prefactor": 13.3}, {"step": "CH3* → CH3(g)", "rev-vdW-DF2": [1.94, 1.94, -4.3, -0.9, 1.4], "r²SCAN+rVV10": [1.76, 1.76, -2.4, 0.7, 2.8], "optB88-vdW": [1.95, 1.95, -4.4, -1.0, 1.3], "RPBE": [1.61, 1.61, -0.8, 2.0, 3.9], "log10_prefactor": 16.1}], "(Cp)*": [{"step": "(Cp)* → cyclo[CCHCHCHCH]* + H*", "rev-vdW-DF2": [0.5, 1.02, 3.6, 5.2, 6.3], "r²SCAN+rVV10": [0.49, 1.0, 3.8, 5.3, 6.4], "optB88-vdW": [0.48, 1.1, 2.7, 4.4, 5.6], "RPBE": [0.67, 1.22, 1.5, 3.4, 4.8], "bonds_at_the_saddle": "C–H 1.64 Å", "log10_prefactor": 14.1}]}, "the_precursor_alone": {"about": "One dose and purge of the precursor on the clean face at 400 °C, in rev-vdW-DF2's simulation.", "gases_given_off_less_taken_up_per_nm2": {"H2(g)": 8.0, "Ti(CH3)2Cp2(g)": -1.3, "AlCp(g)": 0.081, "CpH(g)": 0.0079}, "left_on_each_nm2": {"CCC*": 3.2, "Ti(cyclo[CCHCHCHCH])*": 0.93, "C*": 0.21, "Al*": 0.2, "Ti(Cp)*": 0.14}, "one_of_its_routes": "Ti(CH3)2Cp2(g) → Ti(cyclo[CCHCHCHCH])* + 7/3 CCC* + 6 H2(g)", "steps": [{"step": "Ti(CH3)2Cp2(g) → Ti(CH3)2Cp2*", "values": "as above"}, {"step": "Ti(CH3)2Cp2* → Ti(CH3)Cp2* + CH3*", "values": "as above"}, {"step": "Ti(CH3)Cp2* → TiCp2* + CH3*", "values": "as above"}, {"step": "TiCp2* → Ti(Cp)* + (Cp)*", "values": "as above"}, {"step": "Ti(Cp)* → Ti(cyclo[CCHCHCHCH])* + H*", "values": "as above"}, {"step": "(Cp)* → cyclo[CCHCHCHCH]* + H*", "values": "as above"}, {"step": "cyclo[CCHCHCHCH]* → cyclo[CCCHCHCH]* + H*", "rev-vdW-DF2": [-0.14, 0.92, 4.7, 6.1, 7.1], "r²SCAN+rVV10": [-0.17, 1.07, 3.1, 4.8, 6.0], "optB88-vdW": [-0.07, 0.99, 3.9, 5.5, 6.6], "RPBE": [0.19, 1.23, 1.4, 3.4, 4.9], "bonds_at_the_saddle": "C–H 1.39 Å", "log10_prefactor": 14.2}, {"step": "cyclo[CCCHCHCH]* → CCHCHCHC*", "rev-vdW-DF2": [0.36, 0.56, 7.5, 8.5, 9.2], "r²SCAN+rVV10": [0.41, 0.64, 6.6, 7.8, 8.6], "optB88-vdW": [0.35, 0.49, 8.2, 9.1, 9.7], "RPBE": [0.61, 0.61, 6.8, 8.0, 8.9], "bonds_at_the_saddle": "C–C 2.10 Å", "log10_prefactor": 13.4}, {"step": "CCHCHCHC* → CHCHC* + CHC*", "rev-vdW-DF2": [0.39, 1.22, 0.8, 2.9, 4.4], "r²SCAN+rVV10": [0.36, 1.29, 0.0, 2.3, 3.9], "optB88-vdW": [0.29, 1.16, 1.4, 3.4, 4.9], "RPBE": [0.49, 1.27, 0.2, 2.5, 4.1], "bonds_at_the_saddle": "C–C 2.16 Å", "log10_prefactor": 13.6}, {"step": "CHCHC* → CCHC* + H*", "rev-vdW-DF2": [0.21, 1.04, 3.6, 5.3, 6.5], "r²SCAN+rVV10": [0.29, 1.17, 2.1, 4.1, 5.5], "optB88-vdW": [0.2, 1.07, 3.3, 5.0, 6.3], "RPBE": [0.38, 1.18, 2.0, 4.0, 5.4], "bonds_at_the_saddle": "C–H 1.58 Å", "log10_prefactor": 14.4}, {"step": "CCHC* → CCC* + H*", "rev-vdW-DF2": [-0.05, 1.43, -0.7, 1.8, 3.5], "r²SCAN+rVV10": [-0.15, 1.52, -1.5, 1.1, 2.9], "optB88-vdW": [-0.06, 1.46, -1.0, 1.5, 3.3], "RPBE": [0.0, 1.5, -1.4, 1.2, 3.0], "bonds_at_the_saddle": "C–H 1.32 Å", "log10_prefactor": 14.4}, {"step": "CH3* → CH2* + H*", "times": "2", "values": "as above"}, {"step": "CH2* → CH* + H*", "times": "2", "rev-vdW-DF2": [0.23, 0.62, 7.5, 8.5, 9.2], "r²SCAN+rVV10": [0.24, 0.68, 6.9, 7.9, 8.7], "optB88-vdW": [0.27, 7.2, 8.2, 8.9], "RPBE": [0.42, 0.71, 6.6, 7.7, 8.5], "bonds_at_the_saddle": "C–H 1.67 Å", "log10_prefactor": 14.0}, {"step": "CH* → C* + H*", "times": "4/3", "rev-vdW-DF2": [0.78, 1.22, 1.5, 3.6, 5.0], "r²SCAN+rVV10": [0.83, 1.34, 0.3, 2.6, 4.2], "optB88-vdW": [0.74, 1.19, 1.8, 3.8, 5.3], "RPBE": [0.88, 1.3, 0.7, 2.9, 4.4], "bonds_at_the_saddle": "C–H 1.82 Å", "log10_prefactor": 14.3}, {"step": "2 CH* → C2H2*", "times": "1/3", "rev-vdW-DF2": [-0.17, 0.6, 6.7, 7.8, 8.6], "r²SCAN+rVV10": [-0.13, 0.7, 5.7, 7.0, 7.9], "optB88-vdW": [-0.13, 0.57, 7.0, 8.1, 8.9], "RPBE": [-0.27, 0.48, 8.0, 8.9, 9.5], "bonds_at_the_saddle": "C–C 2.08 Å", "log10_prefactor": 13.1}, {"step": "C2H2* → CHC* + H*", "times": "1/3", "rev-vdW-DF2": [0.56, 1.04, 4.1, 5.8, 7.0], "r²SCAN+rVV10": [0.61, 1.06, 3.9, 5.6, 6.8], "optB88-vdW": [0.54, 1.05, 4.0, 5.7, 6.9], "RPBE": [0.96, 4.9, 6.4, 7.5], "bonds_at_the_saddle": "C–H 1.72 Å", "log10_prefactor": 14.9}, {"step": "CHC* → C2* + H*", "times": "4/3", "rev-vdW-DF2": [0.48, 1.13, 2.6, 4.5, 5.9], "r²SCAN+rVV10": [0.54, 1.21, 1.8, 3.8, 5.3], "optB88-vdW": [0.47, 1.1, 3.0, 4.9, 6.2], "RPBE": [0.53, 1.1, 3.0, 4.8, 6.1], "bonds_at_the_saddle": "C–H 1.83 Å", "log10_prefactor": 14.5}, {"step": "C2* + C* → CCC*", "times": "4/3", "rev-vdW-DF2": [-1.58, 0.79, 4.4, 5.9, 6.9], "r²SCAN+rVV10": [-1.74, 0.88, 3.5, 5.1, 6.3], "optB88-vdW": [-1.57, 0.78, 4.5, 6.0, 7.0], "RPBE": [-1.68, 0.93, 3.0, 4.7, 5.9], "bonds_at_the_saddle": "C–C 2.04 Å", "log10_prefactor": 12.9}, {"step": "2 H* → H2*", "times": "6", "values": "as above"}, {"step": "H2* → H2(g)", "times": "6", "values": "as above"}]}, "by_thermodynamics": {"about": "Each reactant's most favourable overall reaction by itself or with the film, whatever its rate, among the calculated solids and this network's gases, by rev-vdW-DF2's free energy at 300 °C.", "Ti(CH3)2Cp2": {"reaction": "11 Al3Ti(s) + Ti(CH3)2Cp2(g) → 12 TiC(s) + 33 Al(s) + 8 H2(g)", "electronic energy, and free energy at 200, 300 and 400 °C with each gas at 1 bar, in eV": {"rev-vdW-DF2": [-4.27, -10.56, -11.47, -12.38], "r²SCAN+rVV10": [-3.95, -10.24, -11.15, -12.06], "optB88-vdW": [-4.44, -10.72, -11.63, -12.54], "RPBE": [0.05, -6.24, -7.14, -8.06]}, "agreement": "The functionals agree on the sign at 300 °C, where they differ by up to 4.49 eV, or 43% of its mean size."}, "AlH(CH3)2": {"reaction": "2 Al3Ti(s) + AlH(CH3)2(g) → 2 TiC(s) + 7 Al(s) + 7/2 H2(g)", "electronic energy, and free energy at 200, 300 and 400 °C with each gas at 1 bar, in eV": {"rev-vdW-DF2": [-0.32, -1.97, -2.21, -2.44], "r²SCAN+rVV10": [-0.2, -1.85, -2.08, -2.32], "optB88-vdW": [-0.2, -1.85, -2.08, -2.32], "RPBE": [0.67, -0.97, -1.21, -1.44]}, "agreement": "The functionals agree on the sign at 300 °C, where they differ by up to 1.00 eV, or 53% of its mean size."}}, "decomposition_in_the_gas": {"method": "Single points in Gaussian bases in our DFT code, on PBE0-D3(BJ) structures, for the single steps that a search with the learned potential OrbMol-v2 found likeliest. Saddles have transition-state theory's rates, and bonds that break without one a ceiling, from rejoining at every collision. The rates are for 10 Pa of the vapour in 100 Pa of N2, and are forward ones alone, so less is lost where the products rejoin. Surfaces, chains and routes of several steps aren't counted, and can be far faster. Against 5 measured rates of silanes' and aluminium alkyls' eliminations at high pressure, the rates were off by a mean factor of 18.1 in ωB97M-V, 19.8 in PBE0-D3(BJ) and 86.0 in r²SCAN-D4. As free-energy barriers, in ωB97M-V, 8 differences between them of over 0.2 eV (0.68 on average) were 29% off, and 100% had the right sign. So ωB97M-V missed our pass mark (tenfold, with differences under 50% off and 85% right in sign). No transition metal's rate was checked, nor the slowing at low pressure. These rates aren't in the simulation.", "Ti(CH3)2Cp2": {"fastest_at_400_°C": "Ti(CH3)2Cp2 → Ti(CH3)Cp2 + CH3", "log10 of a ceiling on the calculated channels' forward rate per second at 200, 300 and 400 °C": {"ωB97M-V": [1.0, 4.1, 6.0], "PBE0-D3(BJ)": [1.0, 4.1, 6.0], "r²SCAN-D4": [0.5, 3.6, 5.8], "ωB97M(2)": [-0.6, 2.1, 4.5], "CCSD(T)": [-0.4, 2.2, 4.4]}}, "AlH(CH3)2": {"fastest_at_400_°C": "AlH(CH3)2 → AlH(CH3) + CH3", "log10 of a ceiling on the calculated channels' forward rate per second at 200, 300 and 400 °C": {"ωB97M-V": [-20.9, -14.0, -9.5], "PBE0-D3(BJ)": [-19.9, -12.5, -7.8], "r²SCAN-D4": [-18.8, -11.5, -6.9], "ωB97M(2)": [-21.1, -13.9, -9.3], "CCSD(T)": [-20.2, -13.2, -8.7]}, "notes_on_the_results": {"doubts": ["The splitting of Al2H2(CH3)4 or Al3H3(CH3)6 isn't counted as decomposition. In ωB97M-V, under 0.1% of the formula units in 10 Pa are single AlH(CH3)2 at 100 °C, and 99.9% at 400 °C. The total lacks their reactions with each other, and the oligomers' own channels."]}}}}, "simulated_growth": {"about": "Simulated every 25 °C. Growth is the metal's atoms a nm² in the last cycle, and counts from 0.15. It's unlimited, as in chemical vapour deposition, if it's over 30 or if a dose of the precursor by itself still deposits over a quarter as much after 200 to 1,900 s of it, on the shared steps, which lack any traps or routes that this cycle's add. That deposit may then still be changing, by tenfold or more. What one reactant deposits otherwise is named at about that share, and etching is a net loss of the metal. Such rates assume an endless supply of gas. Self-limited growth needn't be saturated, since the cycle may clear the residues that stop a reactant by itself. A window is where growth is self-limited, the metal's share of the deposit is within 9 at.% of the film's, the precursor doesn't go on depositing with its residues, and no foreign solid is named. One is named only if it's favoured at the end of every dose (in unlimited growth, of the precursor's), among the elements and the incomplete set of compounds, nearly all binary, that were calculated. The face also has to hold over one atom a nm² of each of its foreign elements, even if only in whole ligands, so a solid may be favoured within a window too. Of several, the one that gains most for each of its atoms is named, though another may be more stable. All four functionals put every checked deposition from a halide, a carbonyl or RuO4 too far uphill, by about half of its enthalpy's mean size, so a lack of growth, or etching, may be false even where they agree.", "doubt": "The precursor's carbon has no sink in the model's main runs, so any that stays shuts the face, and limits the growth by assumption. A lack of deposition by the precursor alone, or a window's upper end, is therefore no sign that it's stable. In the other limit, if its carbon can also become graphite with no barrier, which may be too easy, the precursor alone first goes on depositing at 400 °C in rev-vdW-DF2. Only bare C atoms and chains become graphite, so any other fragments can jam the face, and delay that by over 100 K.", "rev-vdW-DF2": {"outcomes": {"50 to 75 °C": "no growth of Al3Ti, with solid C favoured; the co-reactant by itself, from the clean face, goes on depositing its own metal", "100 to 650 °C": "the cycles deposit an excess of the co-reactant's metal, with solid C favoured; the co-reactant by itself, from the clean face, goes on depositing its own metal"}, "°C": [100, 150, 200, 250, 300, 350, 400], "Ti in a cycle": [0, 0, 0, 0, 0, 0, 0], "Al in a cycle": [2.6, 220, 7400, 96000, 460000, 1200000, 830], "Ti from the precursor alone, with no sink for its carbon": [0, 0, 0, 0, 0, 0.015, 0], "Ti from the precursor alone, if its residues can form solids, and its carbon graphite, with no barrier": [0, 0, 0, 0, 0, 0.033, 0.52], "atoms from AlH(CH3)2 alone, in one dose after a long exposure of the clean face": [66, 1300, 14000, 100000, 490000, 1200000, 910], "still_changing_in_the_last_cycle": "375 °C", "C left in broken ligands by its first dose": [2.8, 3.5, 5.0, 7.3, 9.5, 14, 15], "at_75_°C_where_the_cycles_give_no_growth": {"left_on_each_nm2": {"Al(CH3)*": 8.5, "Al*": 7.0, "Ti(Cp)*": 2.9}}}, "r²SCAN+rVV10": {"outcomes": {"50 to 75 °C": "no growth of Al3Ti, with solid TiC favoured", "100 °C": "no growth of Al3Ti, with solid TiC favoured; the co-reactant by itself, from the clean face, goes on depositing its own metal", "125 to 150 °C": "no growth of Al3Ti, with solid C favoured; the co-reactant by itself, from the clean face, goes on depositing its own metal", "175 to 650 °C": "the cycles deposit an excess of the co-reactant's metal, with solid C favoured; the co-reactant by itself, from the clean face, goes on depositing its own metal"}, "°C": [100, 150, 200, 250, 300, 350, 400], "Ti in a cycle": [0, 0, 0, 0, 0, 0, 0], "Al in a cycle": [0.011, 0.45, 18, 530, 3100, 7400, 27000], "Ti from the precursor alone, with no sink for its carbon": [0, 0, 0, 0, 0, 0, 0.021], "Ti from the precursor alone, if its residues can form solids, and its carbon graphite, with no barrier": [0, 0, 0, 0, 0, 0, 0.065], "atoms from AlH(CH3)2 alone, in one dose after a long exposure of the clean face": [0.19, 5.1, 250, 3000, 1000, 5600, 8000], "still_changing_in_the_last_cycle": "125 to 150, 300 and 400 °C", "C left in broken ligands by its first dose": [3.4, 3.5, 3.6, 4.0, 5.4, 8.3, 10], "at_150_°C_where_the_cycles_give_no_growth": {"left_on_each_nm2": {"Al(CH3)*": 8.3, "Al*": 3.2, "Ti(Cp)*": 2.9, "C*": 2.3}}}, "optB88-vdW": {"outcomes": {"50 °C": "no growth of Al3Ti, with solid Al4C3 favoured; the co-reactant by itself, from the clean face, goes on depositing its own metal", "75 °C": "the cycles deposit an excess of the co-reactant's metal, with solid Al4C3 favoured; the co-reactant by itself, from the clean face, goes on depositing its own metal", "100 °C": "the cycles deposit an excess of the co-reactant's metal, with solid C favoured; the co-reactant by itself, from the clean face, goes on depositing its own metal", "125 to 250 °C": "the cycles deposit an excess of the co-reactant's metal, with solid Al4C3 favoured; the co-reactant by itself, from the clean face, goes on depositing its own metal", "275 to 650 °C": "the cycles deposit an excess of the co-reactant's metal, with solid C favoured; the co-reactant by itself, from the clean face, goes on depositing its own metal"}, "°C": [100, 150, 200, 250, 300, 350, 400], "Ti in a cycle": [0, 0, 0, 0, 0, 0, 0], "Al in a cycle": [67, 2200, 19000, 98000, 290000, 78000, 5000], "Ti from the precursor alone, with no sink for its carbon": [0, 0, 0, 0, 0, 0.019, 0], "Ti from the precursor alone, if its residues can form solids, and its carbon graphite, with no barrier": [0, 0, 0, 0, 0.0052, 0.11, 1.4], "atoms from AlH(CH3)2 alone, in one dose after a long exposure of the clean face": [120, 2200, 20000, 100000, 280000, 20000, 9400], "still_changing_in_the_last_cycle": "350 to 375 °C", "C left in broken ligands by its first dose": [4.1, 3.9, 5.0, 6.6, 8.7, 13, 15], "at_50_°C_where_the_cycles_give_no_growth": {"left_on_each_nm2": {"Al*": 13, "Al(CH3)*": 8.3, "Ti(Cp)*": 3.0}}}, "RPBE": {"outcomes": {"50 to 75 °C": "the cycles deposit an excess of the co-reactant's metal, with solid Al4C3 favoured; the co-reactant by itself, from the clean face, goes on depositing its own metal", "100 °C": "the cycles deposit an excess of the co-reactant's metal; the co-reactant by itself, from the clean face, goes on depositing its own metal", "125 to 250 °C": "the cycles deposit an excess of the co-reactant's metal, with solid Al4C3 favoured; the co-reactant by itself, from the clean face, goes on depositing its own metal", "275 to 650 °C": "the cycles deposit an excess of the co-reactant's metal, with solid C favoured; the co-reactant by itself, from the clean face, goes on depositing its own metal"}, "°C": [100, 150, 200, 250, 300, 350, 400], "Ti in a cycle": [0, 0, 0, 0, 0, 0, 0], "Al in a cycle": [530, 3100, 11000, 21000, 24000, 24000, 25000], "Ti from the precursor alone, with no sink for its carbon": [0, 0, 0, 0, 0, 0, 0.012], "Ti from the precursor alone, if its residues can form solids, and its carbon graphite, with no barrier": [0, 0, 0, 0, 0, 0, 0.025], "atoms from AlH(CH3)2 alone, in one dose after a long exposure of the clean face": [530, 3100, 11000, 21000, 24000, 24000, 25000], "C left in broken ligands by its first dose": [0, 0, 0, 0, 0, 0.0074, 0.037]}, "rev-vdW-DF2, if every adsorbate crowds every other": {"50 to 75 °C": "the cycles deposit an excess of the co-reactant's metal, with solid Al4C3 favoured; the co-reactant by itself, from the clean face, goes on depositing its own metal", "100 to 150 °C": "the cycles deposit an excess of the co-reactant's metal, with solid C favoured; the co-reactant by itself, from the clean face, goes on depositing its own metal", "175 to 300 °C": "the cycles deposit an excess of the co-reactant's metal, with solid Al4C3 favoured; the co-reactant by itself, from the clean face, goes on depositing its own metal", "325 to 650 °C": "the cycles deposit an excess of the co-reactant's metal, with solid C favoured; the co-reactant by itself, from the clean face, goes on depositing its own metal"}}, "one_simulated_cycle": {"about": "Cycle 86 of rev-vdW-DF2's simulation at 400 °C, on each nm². Only the largest amounts are given.", "doses": [{"dose": "Ti(CH3)2Cp2", "gases_given_off_less_taken_up": {"CH3(g)": 1.2, "Al(CH3)3(g)": 0.026}, "left_after_its_purge": {"Al*": 9.4, "CCC*": 5.4, "Al(CH3)*": 3.1}, "change_in_solids": {"Al(s)": 1.3}}, {"dose": "AlH(CH3)2", "gases_given_off_less_taken_up": {"AlH(CH3)2(g)": -1400, "CH3(g)": 1100, "H2(g)": 720, "Al(CH3)3(g)": 610, "AlH2(CH3)(g)": 4.9, "C2H2(g)": 0.03, "[AlH(CH3)2]2(g)": -0.024}, "left_after_its_purge": {"Al*": 9.4, "CCC*": 5.4, "Al(CH3)*": 4.4}, "change_in_solids": {"Al(s)": 830}}]}, "simulated_window_up_to_400_°C": {"rev-vdW-DF2": "none", "r²SCAN+rVV10": "none", "optB88-vdW": "none", "RPBE": "none", "agreement": "No functional has one.", "rev-vdW-DF2, if every adsorbate crowds every other": "none"}}